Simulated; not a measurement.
{"fragment": "C2H2", "formula": "C2H2", "covered_by": "I*, 3 in the cell, or 3.2 a nm²", "face": "NiAl(110)", "about": "Part of a network of reactions for the thermal atomic layer deposition of NiAl on itself. The slab was cut from the crystal at rev-vdW-DF2's lattice (a = 2.881 Å), and is 6.2 Å thick, with its lowest 50% of atoms held and Al and Ni outermost. In rev-vdW-DF2 it had the lowest surface energy of 8 endings of 5 low-index faces that aren't polar, each in its smallest cell, at chemical potentials midway between those of the film's equilibria with its two neighbouring solids. In rev-vdW-DF2's tests of this slab with Cl, CO and an adatom, a finer k-mesh than the energies' moved an energy of adsorption by up to 0.02 eV (1.2%), a wider cell (where the site was the same) by 0.01 eV (1.1%), and more held layers by 0.04 eV (2.9%), where the percentages are of those energies' mean size.", "method": "Plane-wave PAW DFT in our DFT code. rev-vdW-DF2 made the structures and vibrations, from starts that learned potentials proposed, and r²SCAN+rVV10, optB88-vdW and RPBE are single points on those structures. optB88-vdW is close kin to rev-vdW-DF2, so their agreement shows little. RPBE has no dispersion, so it binds large fragments too weakly, to the slab and to each other. A star marks what is adsorbed. Energies are electronic, with no zero-point energy unless they say so. PET-MAD ran with D3 dispersion. The slab is Al32Ni32, with its lowest 32 atoms held, in a cell of 0.94 nm² by 22.5 Å, with a dipole correction. Its k-mesh is 2×2 shifted for structures and 3×3 for energies, which are extrapolated from a Gaussian smearing of 0.2 eV. Each energy had a search for lower electronic states. rev-vdW-DF2's also tested for a magnet, and the other methods have spin only where it found one. In a bond or a structure the slab's atoms are marked (s) and the layer's (l), and z is from the slab's highest atom under the layer alone. Atoms count as bonded within 1.22 times the sum of their covalent radii plus 0.1 Å, and hollows of different stacking aren't told apart. Wavenumbers are with the slab held still, so by the reduced mass the stretch of a bond to one of its atoms is too low, by up to about half where that atom is much the lighter. The layer is held still too, so the stretch of a heavy atom's bond to one of its light atoms can be several times too low. The layer's copies are spectators, and whatever the equation names is added to them. Every structure has that same count, which stay whole on the slab but are arranged anew, and its energy is taken against the layer alone, as its own search arranged it, which needn't be the lowest way. What is added can squeeze the spectators into the rest of a small cell, which can cost more than on a wide face at this coverage. Only a metal atom that is added, bare or in a complex, may bond to spectators, and not if one of its ligands is their like. Any other bond to one counts as another species, and so as another step. Whether such a layer would form, or last at a process's temperature, isn't tested here.", "the_layer_alone_in_rev-vdW-DF2": {"copies_by_their_bonds": {"I to 2 Al and 2 Ni": 3}}, "known_errors": ["Against 9 binding energies of H, O and small molecules on Ru, Rh and Ir, derived from measurements, the mean absolute error was 0.33 eV (29% of the mean size) in rev-vdW-DF2, 0.49 (43%) in r²SCAN+rVV10, 0.33 (29%) in optB88-vdW and 0.29 (25%) in RPBE. In rev-vdW-DF2, all of them were too strong. RPBE's error is mostly that of NH₃ and two alkanes, which it binds too weakly or not at all. In rev-vdW-DF2, 7 differences between them of over 0.2 eV (0.61 on average) were 25% off, and 100% had the right sign. So rev-vdW-DF2 missed our pass mark (0.2 eV and 25%, with differences under 50% off and 85% right in sign). Trends between faces are barely tested. No measured case had a halogen, a precursor or a large ligand, or was on Mo or a compound.", "That check is of clean faces. Among spectators only two values were checked, water's binding among O on Ru and CO's barrier to burning among O on Rh (with 0.44 of a layer, against the measured 0.5), and the mean absolute error was 0.18 eV (20% of the mean size) in rev-vdW-DF2, 0.33 (37%) in r²SCAN+rVV10, 0.18 (21%) in optB88-vdW and 0.27 (30%) in RPBE. These are too few for a pass.", "A lower arrangement may exist. A fragment that is no step's reactant has seldom had such a start.", "Of 161 random states and tops on covered faces, a search twice as long from another seed found one lower by over 0.1 eV for 29 (18%), by 1.12 eV at most, and only a higher one for 25. It found one for 1 of the 2 that had none.", "In 14 random cases with no spin in the narrower cells, VASP's r²SCAN+rVV10 gave the saddles' heights over their two ends within 0.008 eV of this program's on average (1.0% of their mean size), and 0.04 eV at worst."], "search": "The learned potential PET-MAD relaxed 56 starts, and then 32 changes to the lowest. Another learned potential relaxed the lowest again. DFT relaxed 4 of the proposed structures.", "reaction": "C2H2(g) → C2H2*", "its_energy_eV": {"covered": {"rev-vdW-DF2": -2.26, "r²SCAN+rVV10": -2.58, "optB88-vdW": -2.18, "RPBE": -1.55, "range": "1.03 eV, 48% of their mean size (0.40 eV without RPBE)", "signs": "agree"}, "clean": {"rev-vdW-DF2": -2.15, "r²SCAN+rVV10": -2.46, "optB88-vdW": -2.06, "RPBE": -1.46}}, "rise_from_the_clean_face_eV": {"rev-vdW-DF2": -0.11, "r²SCAN+rVV10": -0.12, "optB88-vdW": -0.11, "RPBE": -0.09, "range": "0.03 eV, 28% of their mean size (0.01 eV without RPBE)", "signs": "agree"}, "in_rev-vdW-DF2": {"bonded": "C to 1 Al and 2 Ni (×2)", "bonded_on_the_clean_face": "C to 1 Al and 2 Ni (×2)", "bonds_to_the_slab_Å": {"C1–Al(s)": [2.03], "C1–Ni(s)": [2.09, 2.09], "C3–Al(s)": [2.03], "C3–Ni(s)": [2.09, 2.09]}, "own_bonds_Å": {"C1–H2": 1.1, "C1–C3": 1.41, "C3–H4": 1.1}, "bader_charge_e": -1.48, "bader_charges_e": {"C1": -0.79, "H2": 0.04, "C3": -0.78, "H4": 0.04}, "work_function_eV": {"the_layer_alone": 4.39, "with_it": 4.2}, "wavenumbers_cm-1": "286 305 316 421 481 746 896 992 1163 1232 2933 2950", "to_the_nearest_spectators_Å": ["C3–I(l) 4.41", "C3–I(l) 4.42", "C3–I(l) 5.83"], "structure_Å": "C1 0.00 0.00 1.37; H2 -0.42 0.29 2.35; C3 1.15 -0.81 1.37; H4 1.56 -1.11 2.35; Al(s) -1.16 0.82 -0.07; Ni(s) 1.43 0.82 0.09; Ni(s) -0.29 -1.62 0.09; Al(s) 2.30 -1.63 -0.08; I(l) 2.14 -5.05 2.12; I(l) 5.48 -0.34 2.12; I(l) -2.56 -5.24 2.14"}, "run_times": ["a search for a fragment's layers with the learned potential PET-MAD (74 atoms): 964 s on 16 vCPUs (AMD EPYC).", "anneals by molecular dynamics, and relaxations with a learned potential, and not DFT (67 atoms): 43 s on one shared H100.", "relaxations with a learned potential, and not DFT, 2 runs (67 to 71 atoms): 1 to 2 s each on one shared H100.", "rev-vdW-DF2 relaxation of a slab in our DFT code, 9 runs (67 to 71 atoms): 32 to 88 s each on 16 vCPUs (AMD EPYC, Intel Xeon).", "rev-vdW-DF2 single point on a slab in our DFT code, with a search for lower electronic states, 3 runs (67 to 71 atoms): 24 to 336 s each on 16 vCPUs (AMD EPYC, Intel Xeon).", "a search for a fragment's poses with the learned potential PET-MAD (68 atoms): 82 s on 16 vCPUs (AMD EPYC).", "a search for a fragment's poses among spectators with the learned potential PET-MAD (71 atoms): 167 s on 16 vCPUs (AMD EPYC).", "r²SCAN+rVV10 single point on a slab in our DFT code, with a search for lower electronic states, 2 runs (67 to 71 atoms): 91 to 126 s each on 16 vCPUs (AMD EPYC).", "optB88-vdW single point on a slab in our DFT code, with a search for lower electronic states, 2 runs (67 to 71 atoms): 41 to 111 s each on 16 vCPUs (AMD EPYC, Intel Xeon).", "RPBE single point on a slab in our DFT code, with a search for lower electronic states, 2 runs (67 to 71 atoms): 35 to 84 s each on 16 vCPUs (AMD EPYC, Intel Xeon).", "rev-vdW-DF2 force constants of an adsorbate by finite differences in our DFT code (71 atoms): 233 s on 16 vCPUs (AMD EPYC)."]}